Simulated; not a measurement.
{"formula": "AgCd2GaSe2S2", "space_group": "Cm", "property": "band gap's change with temperature", "method": {"name": "the non-adiabatic theory of Allen, Heine and Cardona, with r²SCAN's electrons and harmonic phonons from displaced atoms in a supercell, and a learned potential's thermal expansion", "program": "VASP 6.6.1, with our DFT code for the Born charges, the electronic permittivity and the expansion's effect on the gap; UPET 0.3.1 for the learned potentials; phonopy 4.13.0 to test the phonons; and our own scripts for the force constants, the longest polar waves, Fröhlich's estimate and the expansion", "known_error": "In our tests on tetrahedral group IV, III–V and II–VI semiconductors, 12 slopes near 300 K were typically 12% off measurement, mostly too gentle, and 15 zero-point shifts 40% off (most against the values in Miglio et al., arXiv:2011.12765), mostly too large in size, but other crystals may err far more: in LiH the method missed nearly all of the gap's measured fall from 0 to 300 K."}, "notes": ["Each shift, and each change of the cell, is from the static crystal, whose atoms are at rest. A band edge's shift is positive upward in energy. The edges' wave vectors are the ground state's, and a real or warm crystal may order its valleys otherwise. Excitons, spin–orbit coupling and the phonons' anharmonicity are left out.", "The thermal expansion is by the quasi-harmonic approximation to first order, in the learned potential PET-OMAD, on a structure that the potential relaxed and DFT didn't. Its strains are put on the cell that is given, and DFT gives their effect on the gap.", "Such potentials' expansions are typically 10 to 20% off measurement, and sometimes far more, and they often err on which axis expands more.", "The phonons were calculated in one supercell, of 64 atoms and with one wave vector for its electrons, and interpolated to a mesh of 18×18×10, with a correction for longer polar waves.", "The interpolation has the atoms' dipoles but not their quadrupoles, which overstates the piezoelectric coupling to sound, and can steepen the gap's fall by a few hundredths of a meV/K.", "The vibrations are calculated without rVV10, in the cell that was relaxed with it.", "The real gap of some compounds of Ag widens with warming. If this is such a crystal, even the slope's sign may be wrong. After our tests, and with our DFT code, this method gave PbTe +0.03 meV/K in all and −0.08 at a fixed lattice, against a measured +0.3 to +0.5 (quoted in arXiv:1809.02643).", "Fröhlich's binding, αħω, is what the field of the polar phonons alone would give a carrier at its band edge, and is only for comparison. Its mass is the square of the mean of √m over directions and over the edge's bands, a polar phonon's energy from the edge.", "The gap at 300 K is the ground state's gap plus the shift, so it has that gap's error.", "The remaining notes are on the crystal's structure and ground state.", "r²SCAN+rVV10 puts Cu's and Ag's filled d levels too high, so such a compound's gap is typically 0.6 to 1.1 eV too narrow, and can close."], "caution": "Some of these results are doubtful; see the notes after them.", "values": {"slope_at_300_K_meV_per_K": -0.23, "zero_point_shift_meV": -71, "shift_at_300_K_meV": -112, "change_from_0_to_300_K_meV": -41, "band_gap_at_300_K_in_r²SCAN+rVV10_eV": 0.29, "by_vibrations_at_a_fixed_lattice": {"slope_at_300_K_meV_per_K": -0.2, "zero_point_shift_meV": -65, "shift_at_300_K_meV": -103}, "by_thermal_expansion": {"slope_at_300_K_meV_per_K": -0.02, "zero_point_shift_meV": -6, "shift_at_300_K_meV": -9}, "valence_edge_at_a_fixed_lattice": {"at": "Γ", "slope_at_300_K_meV_per_K": 0.1, "zero_point_shift_meV": 37, "shift_at_300_K_meV": 54}, "conduction_edge_at_a_fixed_lattice": {"at": "Γ", "slope_at_300_K_meV_per_K": -0.11, "zero_point_shift_meV": -28, "shift_at_300_K_meV": -49}, "frohlich_coupling": {"hole": 0.94, "electron": 0.46}, "frohlich_binding_meV": {"hole": 24, "electron": 12}, "frohlich_mass_m_e": {"hole": 0.6, "electron": 0.14}, "mean_electronic_permittivity": 6.9, "mean_static_permittivity": 10.8, "mean_polar_phonon_meV": 26, "mean_phonon_meV": 19, "rms_displacement_along_one_axis_pm": {"S": {"0 K": 5.5, "300 K": 13.4}, "Ga": {"0 K": 4.7, "300 K": 12.1}, "Se": {"0 K": 4.7, "300 K": 14.2}, "Ag": {"0 K": 5.8, "300 K": 19.9}, "Cd": {"0 K": 5.0, "300 K": 16.4}}, "volume_change_in_a_learned_potential_percent": {"0 K": 0.43, "300 K": 0.56}, "axes_change_at_300_K_in_a_learned_potential_percent": {"a": -0.06, "b": 0.19, "c": 0.48}}, "structure": {"cell": {"a": 14.988, "b": 4.046, "c": 7.223, "beta": 115.86}, "sites": [["Ag", "2a", 0, 0, 0], ["Cd", "2a", 0.2117, 0, 0.882], ["Cd", "2a", 0.7344, 0, 0.4397], ["Ga", "2a", 0.4801, 0, 0.4591], ["Se", "2a", 0.3009, 0, 0.2993], ["Se", "2a", 0.8032, 0, 0.8294], ["S", "2a", 0.024, 0, 0.6654], ["S", "2a", 0.5487, 0, 0.2384]], "relaxed_in": "r²SCAN+rVV10", "starting_structure": "a calculated one from the Alexandria database"}, "ground_state": {"method": "r²SCAN+rVV10", "program": "our DFT code", "energy_above_hull_meV_per_atom": 84, "band_gap_eV": 0.4, "magnetic_order": "none"}, "notes_on_the_results": {"notes": ["A second learned potential, PET-MAD, gives its own expansion, likewise of a structure that it relaxed, which moves the gap by −6 meV at 0 K and −12 meV at 300 K, with a slope of −0.033 meV/K.", "Halving that mesh moves the shifts at 0 and 300 K by 17 and 8 meV, and the slope by 0.04 meV/K.", "The gap is narrower than any on which the supercell's one wave vector has been tested, so that may screen the vibrations wrongly.", "Ag moves so far that anharmonicity, which is left out, probably matters at 300 K.", "In VASP's runs for the vibrations, the gap between the wave vectors of the ground state's edges is 0.42 eV before any shift.", "The remaining notes are on the crystal's structure and ground state.", "Learned potentials relaxed some other structures of this formula and put them higher, and DFT didn't calculate them, so one may still be lower."]}, "run_times": {"this_property": ["Our DFT code, r²SCAN single point (8 atoms, 200 k-points): 23 s on 4 vCPUs (AMD EPYC).", "Our DFT code, r²SCAN DFPT permittivity and Born charges with their ground state (8 atoms, 200 k-points, further k-points of its own for the field's response): 3.3 min on 16 vCPUs (Intel Xeon).", "The learned potential PET-OMAD, relaxation, and quasi-harmonic phonons in supercells (8-atom unit cell): 97 s on 4 vCPUs (AMD EPYC).", "Our DFT code, r²SCAN+rVV10 single point, 7 runs (8 atoms, 200 k-points): 20 to 23 s each on 4 vCPUs (AMD EPYC), summing to 2.5 min.", "Our DFT code, r²SCAN+rVV10 single point with band energies, 7 runs (8 atoms, 135 k-points, bands at 34 k-points): 23 to 27 s each on 4 vCPUs (AMD EPYC), summing to 3.0 min.", "The learned potential PET-MAD, relaxation, and quasi-harmonic phonons in supercells (8-atom unit cell): 2.1 min on 4 vCPUs (AMD EPYC)."]}}